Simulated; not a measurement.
{"formula": "Ba2Ca2BiSbS", "space_group": "I4mm", "property": "phonon spectrum", "method": {"name": "harmonic phonons by finite displacements in r²SCAN+rVV10", "program": "Our DFT code for the forces and phonopy 4.13 for the interpolation, with our own scripts for the force constants and sums", "known_error": "In our tests of r²SCAN, 11 of 136 crystals with a measured structure had an imaginary mode, and in 7 crystals whose lowest mode was at 20i to 73i cm⁻¹, VASP's lay within 9 cm⁻¹ of it."}, "notes": ["The force constants are from frozen waves at 4 distinct wavevectors, on a superlattice that is at least 10 Å across.", "The LO–TO splitting is from Born charges and ε∞ found by perturbation theory in our DFT code with r²SCAN.", "The optical frequencies at Γ are without the shift of the longitudinal modes.", "The zone's boundary is listed only where a wave doubles the cell.", "The dispersion's lines are in the reciprocal axes of the conventional cell, and run from Γ up to the wave that doubles the primitive cell. A point with * is interpolated, which is least sure for the lowest branches, and can make a real mode imaginary. At ζ = 0 the longitudinal modes have their shift for that direction.", "A negative frequency is an imaginary one.", "Wavevectors q are in the reciprocal axes of the conventional cell.", "The vibrations are calculated without spin–orbit coupling, which can shift them with such heavy atoms.", "The remaining notes are on the crystal's structure and ground state.", "The ground state's two gaps alone don't show whether spin–orbit coupling has inverted the bands.", "Without spin–orbit coupling, the gap in r²SCAN+rVV10 of a compound of Pb, Bi or Po can be far wider than the real one, as it is in PbTe and Bi₂Te₃.", "With spin–orbit coupling a gap in r²SCAN+rVV10 is usually too narrow, unless the bands are inverted, so it needn't be nearer the real one than the gap without."], "caution": "Some of these results are doubtful; see the notes after them.", "structure": {"cell": {"a": 5.241, "c": 18.062}, "sites": [["Ba", "2a", 0, 0, 0], ["Ba", "2a", 0, 0, 0.3472], ["Ca", "4b", 0, 0.5, 0.1715], ["Bi", "2a", 0, 0, 0.8003], ["Sb", "2a", 0, 0, 0.5471], ["S", "2a", 0, 0, 0.1733]], "relaxed_in": "r²SCAN+rVV10", "starting_structure": "a calculated one from the Open Quantum Materials Database"}, "values": {"has_imaginary_modes": true, "most_imaginary_frequency_cm-1": -39, "most_imaginary_at": "q = (1/2, 1/2, 0)", "highest_frequency_cm-1": 398, "optical_frequencies_at_gamma_cm-1": [49, 49, 55, 55, 67, 67, 81, 91, 91, 95, 98, 103, 143, 143, 154, 192, 386, 386], "highest_longitudinal_frequency_at_gamma_cm-1": 398, "frequencies_at_zone_boundary_cm-1": {"q = (1/2, 1/2, 0)": [-39, 33, 46, 58, 58, 60, 60, 70, 76, 79, 79, 91, 100, 106, 108, 177, 191, 267, 315, 316, 333], "q = (0, 0, 1)": [27, 27, 37, 37, 61, 61, 61, 65, 65, 71, 83, 91, 91, 95, 125, 144, 144, 159, 215, 386, 386], "q = (1/2, 0, 1/2)": [48, 49, 52, 53, 56, 61, 65, 67, 74, 86, 90, 102, 108, 109, 126, 128, 135, 190, 303, 321, 387]}, "dispersion_cm-1": {"(ζ, 0, 0)": {"ζ = 0": [0, 0, 0, 49, 51, 55, 64, 67, 67, 81, 91, 95, 98, 103, 115, 143, 154, 157, 192, 386, 398], "ζ = 1/4*": [32, 32, 49, 50, 54, 59, 63, 65, 75, 79, 95, 98, 101, 102, 131, 137, 146, 190, 208, 378, 386], "ζ = 1/2*": [46, 49, 52, 53, 56, 64, 65, 67, 74, 87, 87, 103, 107, 109, 127, 128, 134, 190, 303, 321, 387], "ζ = 3/4*": [36, 41, 43, 54, 60, 61, 64, 66, 75, 78, 80, 97, 102, 104, 128, 138, 147, 197, 208, 374, 387], "ζ = 1": [27, 27, 37, 37, 61, 61, 61, 65, 65, 71, 83, 91, 91, 95, 125, 144, 144, 159, 215, 386, 386]}, "(ζ, ζ, 0)": {"ζ = 0": [0, 0, 0, 49, 51, 55, 64, 67, 67, 81, 91, 95, 98, 103, 115, 143, 154, 157, 192, 386, 398], "ζ = 1/8*": [22, 28, 38, 51, 52, 59, 65, 65, 74, 80, 89, 97, 99, 102, 129, 149, 154, 171, 191, 380, 394], "ζ = 1/4*": [40, 43, 50, 51, 55, 58, 63, 64, 75, 77, 82, 94, 101, 104, 134, 152, 190, 192, 218, 362, 383], "ζ = 3/8*": [-9, 38, 48, 54, 58, 60, 60, 67, 75, 77, 81, 91, 100, 107, 116, 170, 191, 239, 275, 336, 361], "ζ = 1/2": [-39, 33, 46, 58, 58, 60, 60, 70, 76, 79, 79, 91, 100, 106, 108, 177, 191, 267, 315, 316, 333]}, "(0, 0, ζ)": {"ζ = 0": [0, 0, 0, 49, 49, 55, 55, 67, 67, 86, 91, 91, 95, 101, 116, 143, 143, 159, 217, 386, 386], "ζ = 1/4*": [9, 9, 19, 47, 47, 57, 57, 67, 67, 84, 91, 91, 95, 99, 118, 143, 143, 159, 217, 386, 386], "ζ = 1/2*": [17, 17, 36, 43, 43, 59, 59, 66, 66, 81, 91, 91, 93, 95, 122, 143, 143, 159, 216, 386, 386], "ζ = 3/4*": [23, 23, 40, 40, 52, 60, 60, 66, 66, 76, 86, 91, 91, 95, 124, 144, 144, 159, 215, 386, 386], "ζ = 1": [27, 27, 37, 37, 61, 61, 61, 65, 65, 71, 83, 91, 91, 95, 125, 144, 144, 159, 215, 386, 386]}}, "density_of_states": {"bin_width_cm-1": 20, "percent_of_modes": [0, 5, 19, 21, 11, 10, 5, 5, 2, 5, 1, 1, 1, 1, 1, 0, 2, 1, 2, 4], "percent_imaginary": 0.5}, "mean_frequency_cm-1": null, "zero_point_energy_meV_per_atom": null, "vibrational_entropy_J_per_K_mol_atoms": null, "isochoric_heat_capacity_J_per_K_mol_atoms": null}, "ground_state": {"method": "r²SCAN+rVV10", "program": "our DFT code", "energy_above_hull_meV_per_atom": 0, "magnetic_order": "none"}, "notes_on_the_results": {"notes": ["There are imaginary modes at 1 of the 4 wavevectors that were calculated. The lowest calculated mode is 39i cm⁻¹ at q = (1/2, 1/2, 0). It has 100% of its kinetic energy on Ca, and moves the atoms mostly perpendicular to c. Ca moves furthest. So the crystal would distort at 0 K, unless zero-point motion prevents it. Heat can make such a structure stable, which harmonic phonons can't show.", "The sums over the modes don't count as values, since they need every mode to be real. With every imaginary mode, which is 0.5% of all, taken as a real one of the same size, the sums over the zone give a mean frequency of 123 cm⁻¹, a zero-point energy of 22.9 meV per atom, and at 298 K an entropy of 44.6 and a heat capacity of 23.9 J/(K·mol of atoms)."]}, "run_times": {"this_property": ["Our DFT code, r²SCAN+rVV10 single point (7 atoms, 256 k-points): 22 s on 4 vCPUs (AMD EPYC).", "Our DFT code, r²SCAN+rVV10 single point, 39 runs: from 15 s to 56 s (both of those: 7 atoms, 256 k-points) on 16 vCPUs (AMD EPYC), summing to 18 min.", "Our DFT code, r²SCAN DFPT permittivity and Born charges with their ground state (7 atoms, 147 k-points, 588-point k-mesh for the density and further k-points of its own for the field's response): 58 s on 16 vCPUs (AMD EPYC).", "phonopy, phonon spectrum and thermal properties from given force constants (7 atoms): 3 s on 4 vCPUs (AMD EPYC).", "phonopy, phonon density of states from given force constants (7 atoms): 1 s on 4 vCPUs (AMD EPYC).", "phonopy, phonon dispersion from given force constants (7 atoms): 3 s on 4 vCPUs (AMD EPYC).", "Together these used 5.1 vCPU-hours."]}}